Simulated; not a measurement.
{"formula": "TiCo2", "space_group": "Fd-3m", "property": "lattice thermal conductivity", "of": {"temperature_K": 300}, "method": {"name": "the phonons' Boltzmann equation with three-phonon, four-phonon and isotope scattering but none by electrons or spins, and wave-like tunnelling between branches, on forces from r²SCAN", "program": "The DFT code, phono3py 4.13 and FourPhonon 1.3, with our own scripts for the force constants", "known_error": "In our test on six metals, against the lattice's part in published calculations that have the electrons' scattering, three came within 15% and three were about 2 to 4 times too high, and four carbides and nitrides that we checked for their high values were 4 to 9 times too high."}, "notes": ["The conductivity is a mean over directions, for the perfect lattice as it is at 0 K, whether or not that survives to this temperature.", "The force constants were fitted to the forces in 78 randomly displaced supercells, without the long-range forces of Born charges, which need a gap.", "The forces are those of the ferrimagnetic state that was calculated, at 0 K. Heat that the spins carry is left out, and so is their scattering of phonons. That scattering would lower the lattice's part, above all where the spins are disordered.", "In r²SCAN the crystal has no gap, or one of under 0.1 eV. Heat that electrons carry, which is most of a good metal's, is left out, and so is their scattering of phonons. In our test, InAs, InSb and black phosphorus, whose calculated gaps are under 0.1 eV, came within 13% of their measured conductivities. Cu, TiC and θ-TaN came within 15% of the lattice's part in published calculations that have that scattering, but W was 4 times as high. Al was about 2 to 3.5 times as high as published even without it. TiN, HfN, TaC and NbC, which were checked for their high values, were 4 to 9 times as high as published lattice parts.", "The strongest bonds set the cubic forces' share, which says little of a loosely held atom.", "The carriers' medians are weighted by the heat that each mode carries, and that of the free path needn't be the product of the other two. These medians follow whichever modes still carry the heat, so more scattering can raise them.", "Branches are counted from the lowest at each wavevector.", "The phonons' mesh has 2,197 wavevectors, and a listed mode's share of the heat is that of all its equivalent wavevectors together. The modes nearest Γ also stand for the longer waves that the mesh misses, so their shares, and those of the lowest frequencies, depend on the mesh.", "Tunnelling between branches is in the conductivity, and is left out of the shares of the heat and of the medians. Tunnelling isn't calculated again for any figure in grains, with one isotope or without four-phonon scattering.", "The grains' walls are taken to scatter every phonon.", "The heat capacity and the diffusivity too are the vibrations' alone.", "The supercells' electrons are smeared by 0.2 eV, which weakens any anomaly that comes from the Fermi surface.", "Wavevectors q are in the reciprocal axes of the conventional cell.", "The remaining notes are on the crystal's structure and ground state.", "r²SCAN puts the magnetic metals Cr, Fe and Co too low in energy beside many of their compounds, so one that has been made can seem unstable, most of all where that element is among its competing phases.", "r²SCAN can give a metal moments that are too large, or that the real one lacks, and can choose the wrong order."], "values": {"conductivity_W_per_m_K": 12, "isotopically_pure_conductivity_W_per_m_K": 12, "conductivity_in_100_nm_grains_W_per_m_K": 9.7, "lattice_thermal_diffusivity_mm2_per_s": 4.0, "isochoric_heat_capacity_MJ_per_m3_K": 3.07, "heat_carriers": {"median_free_path_nm": 13, "median_speed_km_per_s": 2.4, "median_lifetime_ps": 6.0, "percent_of_heat_capacity_that_carries_half_the_heat": 6.5}, "frequency_below_which_heat_is_carried_cm-1": {"50%": 119, "90%": 208}, "percent_of_heat_by_frequency_cm-1": {"0 to 25": 5, "25 to 50": 14, "50 to 75": 12, "75 to 100": 11, "100 to 125": 14, "125 to 150": 14, "150 to 175": 10, "175 to 200": 7, "200 to 225": 6, "225 to 250": 3, "over 250": 3}, "percent_of_heat_by_branch": {"1": 17, "2": 14, "3": 20, "4": 7, "5": 8, "6": 6, "7 to 18": 28}, "modes_that_carry_the_most_heat": [{"branch": 3, "at": "q = (1/13, 1/13, 1/13)", "equivalent_wavevectors": 8, "frequency_cm-1": 41, "speed_km_per_s": 6.1, "lifetime_ps": 26, "percent_of_heat": 2.9}, {"branch": 2, "at": "q = (1/13, 1/13, 1/13)", "equivalent_wavevectors": 8, "frequency_cm-1": 19, "speed_km_per_s": 2.8, "lifetime_ps": 100, "percent_of_heat": 2.4}, {"branch": 1, "at": "q = (1/13, 1/13, 1/13)", "equivalent_wavevectors": 8, "frequency_cm-1": 19, "speed_km_per_s": 2.8, "lifetime_ps": 100, "percent_of_heat": 2.4}, {"branch": 3, "at": "q = (2/13, 0, 0)", "equivalent_wavevectors": 6, "frequency_cm-1": 44, "speed_km_per_s": 5.6, "lifetime_ps": 35, "percent_of_heat": 2.3}, {"branch": 3, "at": "q = (3/13, 1/13, 1/13)", "equivalent_wavevectors": 24, "frequency_cm-1": 74, "speed_km_per_s": 5.5, "lifetime_ps": 10.0, "percent_of_heat": 1.9}, {"branch": 3, "at": "q = (2/13, 2/13, 0)", "equivalent_wavevectors": 12, "frequency_cm-1": 65, "speed_km_per_s": 5.6, "lifetime_ps": 14, "percent_of_heat": 1.6}, {"branch": 3, "at": "q = (4/13, 2/13, 0)", "equivalent_wavevectors": 24, "frequency_cm-1": 97, "speed_km_per_s": 5.0, "lifetime_ps": 9.4, "percent_of_heat": 1.3}, {"branch": 1, "at": "q = (3/13, 1/13, 1/13)", "equivalent_wavevectors": 24, "frequency_cm-1": 38, "speed_km_per_s": 3.1, "lifetime_ps": 21, "percent_of_heat": 1.3}], "heat_capacity_weighted_anharmonic_linewidth_percent_of_frequency": 0.88, "cubic_forces_at_classical_thermal_displacements_percent_of_harmonic": 13, "four_phonon_percent_of_heat_carrying_phonons_scattering": 8, "tunnelling_percent_of_conductivity": 3}, "structure": {"origin_choice": 2, "cell": {"a": 6.688}, "sites": [["Ti", "8a", 0.125, 0.125, 0.125], ["Co", "16d", 0.5, 0.5, 0.5]], "relaxed_in": "r²SCAN", "starting_structure": "a measured one from the Crystallography Open Database"}, "ground_state": {"method": "r²SCAN", "program": "dft", "energy_above_hull_meV_per_atom": 48, "magnetic_order": "ferrimagnetic"}, "notes_on_the_results": {"notes": ["The conductivity would be 8% higher without four-phonon scattering, and unchanged in the relaxation-time approximation.", "Our own correction for the longest sound waves, which phono3py's mesh samples poorly, gives 6% of the conductivity.", "A separate calculation of its harmonic spectrum, by frozen waves, found no imaginary mode at its own wavevectors."]}, "run_times": {"this_property": ["Drawing of randomly displaced supercells: 1 s on 4 vCPUs (AMD EPYC).", "r²SCAN single point, 82 runs (spin-polarised): from 20 s (18 atoms, 72 k-points) to 2.5 min (18 atoms, 192 k-points) on 16 vCPUs, summing to 88 min.", "phono3py and FourPhonon, phonon Boltzmann transport with three-phonon scattering and randomly sampled four-phonon processes, after a fit of force constants to given forces (6 atoms, 2,197 three-phonon q-points): 1.7 min on 16 vCPUs (AMD EPYC).", "Together these used 24 vCPU-hours."]}}